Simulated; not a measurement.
{"formula": "ZrRh2Si2", "space_group": "P2_1/m", "property": "relaxed structure and formation energy", "method": {"name": "r²SCAN", "program": "dft", "known_error": "On alloys and other crystals with few anions or none in our tests, it missed measured formation enthalpies by 0.05 eV per atom and volumes by 1.5% on average. Its competing phases and elements may have used any of our builds. Put on one zero, their energies agreed within 0.13 meV per atom in nine of ten, but about one magnetic run in fifty ended in another state."}, "notes": ["A learned potential took the relaxation's first steps, and DFT finished it. No distortion of lower symmetry was looked for, except any that an order of spins or orbitals brings, so the crystal may be unstable against one.", "The hull is built from a list of measured and predicted phases of these elements, in the same method. Most of those were relaxed by a learned potential and then loosely by DFT, which in a few left the potential's cell as it was.", "In our tests the cohesive energies of 22 transition metals missed by 0.4 eV per atom on average, and a compound carries its elements' errors in proportion.", "The states at the Fermi level are averaged over about 0.1 eV.", "A label such as Rh1 counts that element's sites, in the structure's order.", "The formation energy is relative to ω-Zr (lower in r²SCAN than its usual form), fcc Rh and diamond Si."], "values": {"formation_energy_eV_per_atom": -1.001, "energy_above_hull_meV_per_atom": 52, "cohesive_energy_eV_per_atom": 6.18, "band_gap_eV": 0.0, "states_at_fermi_level_per_eV_per_atom": 0.33, "unenhanced_sommerfeld_coefficient_mJ_per_K2_per_mol_of_atoms": 0.78, "density_g_per_cm3": 7.63, "volume_Å3_per_atom": 15.38, "magnetic_order": "none", "dimensions_of_bonding": 3, "is_polar": false, "nearest_neighbours_Å": {"Rh–Si": 2.25, "Zr–Si": 2.9}, "neighbours": {"Zr": "7 Si at 2.90 to 3.03 Å and 8 Rh at 2.97 to 3.22 Å", "Rh1": "5 Si at 2.25 to 2.38 Å, 2 Rh at 3.12 Å and 4 Zr (2 at 3.16 and 2 at 3.22 Å)", "Rh2": "4 Si (2 at 2.38 and 2 at 2.49 Å), 4 Rh (2 at 2.86 and 2 at 2.88 Å) and 4 Zr (2 at 2.97, 1 at 3.09 and 1 at 3.12 Å) [distorted cuboctahedron]", "Si1": "5 Rh (1 at 2.32, 2 at 2.38 and 2 at 2.49 Å) and 4 Zr (2 at 2.99 and 2 at 3.03 Å)", "Si2": "4 Rh (1 at 2.25, 1 at 2.33 and 2 at 2.38 Å), 2 Si at 2.42 Å and 3 Zr (1 at 2.90 and 2 at 3.02 Å)"}, "shortest_distances_of_other_pairs_Å": {"Zr–Zr": 3.9}, "lowest_mixture_of_other_formulas": [{"formula": "ZrRhSi", "space_group": "Pnma", "share_of_atoms": 0.6, "formation_energy_eV_per_atom": -1.159, "structure_is_by_analogy": true}, {"formula": "RhSi", "space_group": "Pnma", "share_of_atoms": 0.4, "formation_energy_eV_per_atom": -0.846, "structure_is_from": "the Materials Project"}], "energy_above_that_mixture_meV_per_atom": 32}, "structure": {"cell": {"a": 4.209, "b": 3.899, "c": 9.399, "beta": 94.61}, "sites": [["Zr", "2e", 0.213, 0.25, 0.2584], ["Rh", "2e", 0.3234, 0.25, 0.8909], ["Rh", "2e", 0.7514, 0.25, 0.5019], ["Si", "2e", 0.2762, 0.25, 0.6435], ["Si", "2e", 0.8306, 0.25, 0.9877]], "relaxed_in": "r²SCAN", "before_relaxation": {"source": "a calculated one from the Alexandria database", "space_group": "P2_1/m", "cell": {"a": 4.22, "b": 3.941, "c": 9.449, "beta": 94.17}, "sites": [["Zr", "2e", 0.2165, 0.25, 0.2555], ["Rh", "2e", 0.3211, 0.25, 0.8888], ["Rh", "2e", 0.7516, 0.25, 0.5018], ["Si", "2e", 0.2741, 0.25, 0.6422], ["Si", "2e", 0.828, 0.25, 0.9896]]}}, "notes_on_the_results": {"notes": ["The crystal lies 52 meV per atom above another structure of this formula, one built by analogy with a form of ZrCo₂Si₂, in space group I4/mmm. That structure has a formation energy of −1.053 eV per atom and 15.2 Å³ per atom, and is listed with 5 atoms in its primitive cell. On its own mesh of k-points, that structure's gap is zero in r²SCAN.", "No lower state came from starting with parallel or opposed spins."]}, "run_times": {"relaxation_and_ground_state": ["The learned potential PET-MAD, first guess at the structure, which DFT may not use (10 atoms): 9 s on 4 vCPUs (AMD EPYC).", "r²SCAN single point, 4 runs (10 atoms): from 17 s (60 k-points, spin-polarised) to 19 s (240 k-points, light settings) on 4 vCPUs (Intel Xeon), summing to 71 s.", "r²SCAN single point, 9 runs: from 6 s (10 atoms, 210 k-points, spin-polarised, light settings) to 29 s (20 atoms, 108 k-points, spin-polarised, light settings) on 16 vCPUs (Intel Xeon), summing to 2.3 min.", "r²SCAN relaxation (10 atoms, 252 k-points, 6 steps): 11 s on 16 vCPUs (Intel Xeon).", "r²SCAN single point with band energies (10 atoms, 294 k-points, bands at 431 k-points): 19 s on 16 vCPUs (Intel Xeon).", "Together these used 50 vCPU-minutes."]}}